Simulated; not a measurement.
{"formula": "Cu2MgO3", "space_group": "Pmmn", "property": "magnetic ground state among collinear orders", "method": {"name": "r²SCAN", "program": "dft", "known_error": "On insulators without a U in our tests, it told rightly whether a magnet has a net moment or is an antiferromagnet in 124 of 135, missed measured ordered moments by 0.4 μB on average, and gave an order to 9 of 22 that really have none."}, "notes": ["The moments are spins alone, and a site's is that within a sphere whose radius is about 0.4 of its atom's shortest bond.", "A label such as O1 counts that element's sites, in the structure's order."], "caution": "Some of these results are doubtful; see the notes after them.", "values": {"magnetic_order": "antiferromagnetic", "kind_of_order_is_decided_in_this_method": true, "net_moment_μB_per_formula_unit": 0.0, "site_moments_μB": {"Cu": [0.56, -0.56], "O1": [0.14, -0.14], "O2": [0.05, -0.05]}, "list_of_orders": [{"order": "the ground state's order (spins opposed in half of the Cu–Cu pairs at 2.79 Å, none at 3.11 Å, none at 3.19 Å, all at 3.99 Å, half at 6.30 Å, all at 6.34 Å and none at 6.38 Å)", "energy_meV_per_magnetic_atom": -104}, {"order": "spins opposed in half of the Cu–Cu pairs at 2.79 Å, none at 3.11 Å, none at 3.19 Å, all at 3.99 Å, half at 6.30 Å, none at 6.34 Å and none at 6.38 Å", "energy_meV_per_magnetic_atom": -103}, {"order": "spins opposed in half of the Cu–Cu pairs at 2.79 Å, all at 3.11 Å, all at 3.19 Å, all at 3.99 Å, half at 6.30 Å, all at 6.34 Å and none at 6.38 Å", "energy_meV_per_magnetic_atom": -99}, {"order": "spins opposed in half of the Cu–Cu pairs at 2.79 Å, all at 3.11 Å, all at 3.19 Å, all at 3.99 Å, half at 6.30 Å, none at 6.34 Å and none at 6.38 Å", "energy_meV_per_magnetic_atom": -98}, {"order": "parallel spins", "energy_meV_per_magnetic_atom": 0}]}, "structure": {"origin_choice": 2, "cell": {"a": 4.001, "b": 9.381, "c": 3.184}, "sites": [["Cu", "4e", 0.25, 0.5867, 0.1652], ["Mg", "2a", 0.25, 0.25, 0.3809], ["O", "2b", 0.25, 0.75, 0.5238], ["O", "4e", 0.25, 0.0969, 0.8892]], "relaxed_in": "r²SCAN", "starting_structure": "a measured one from the Crystallography Open Database"}, "ground_state": {"method": "r²SCAN", "program": "dft", "energy_above_hull_meV_per_atom": 35}, "notes_on_the_results": {"notes": ["By their coarse meshes of k-points, the list's energies can be several meV off.", "Spins are opposed in half of the Cu–Cu pairs at 2.78 Å and in none at 3.06 Å. The spins form (110) layers 1.2 to 2.5 Å apart, two up and two down. The pairs that O bridges at over 140° are Cu–O–Cu at 4.00 Å (169°), all opposed.", "This is the lowest state found from 18 collinear starts. The list's distances and energies, per Cu, are from rougher runs with fewer k-points, on the structure relaxed from parallel spins. With the two compared states relaxed and with the full k-points, this state lies 115 meV per Cu below parallel spins. The list leaves out further states, from −96 up. In the list, the state at 0 is a metal.", "Without a U, the gap in r²SCAN of a compound with moments on an open d shell can be several times too narrow."]}}